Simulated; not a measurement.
{"formula": "NpI2F", "space_group": "R3m", "property": "effective masses", "method": {"name": "r²SCAN+rVV10 without spin–orbit coupling or phonons, as the bare bands' conductivity masses, averaged over each edge's carriers at 300 K", "program": "Our DFT code and BoltzTraP2 26.3.1"}, "notes": ["A carrier's mass is the harmonic mean over directions.", "The distance to the next band is the least at one k-point, among the states within 0.1 eV of the edge.", "Spin–orbit coupling splits a degenerate valence top, and can make the holes' density-of-states mass lighter.", "The moments are held in their order, which a real crystal may have lost at 300 K. Another order, even of nearly the same energy, can halve or double a heavy mass.", "Values are capped at 50 mₑ. A heavier mass is only rough, and the interpolation's noise can make it far too light.", "In reality an actinide's 5f bands are much changed by spin–orbit coupling and by correlation, which are left out, so the figures for any edge that is made of them are only a rough guide.", "The remaining notes are on the crystal's structure and ground state.", "A partly filled 5f shell has several states in r²SCAN, and a calculation can end in one that is up to 0.1 eV per atom above the lowest, with another gap and another ranking of the magnetic orders.", "The ground state's moments on neptunium are the spins alone, without the orbital moments that spin–orbit coupling brings. The real moments on neptunium, and their order, may be quite different, or they may vanish.", "r²SCAN puts the filled 5f levels of neptunium too high and the empty ones too low, so the real gap may be much wider than r²SCAN's, as it was by 1.5 to 2 eV in our tests of three dioxides.", "With spin–orbit coupling a gap in r²SCAN+rVV10 is usually too narrow, so it needn't be nearer the real one than the gap without.", "r²SCAN+rVV10 can choose the wrong magnetic order, or give one to a crystal that really has none."], "caution": "Some of these results are doubtful; see the notes after them.", "structure": {"cell": {"a": 4.225, "c": 23.441}, "sites": [["Np", "3a", 0, 0, 0], ["I", "3a", 0, 0, 0.2397], ["I", "3a", 0, 0, 0.427], ["F", "3a", 0, 0, 0.6677]], "relaxed_in": "r²SCAN+rVV10", "starting_structure": "a calculated one from the Alexandria database"}, "values": {"electron_mass_mₑ": 7.5, "electron_masses_by_direction_mₑ": {"in the ab plane": 5.5, "along c": 28}, "electron_density_of_states_mass_mₑ": 3.6, "effective_density_of_conduction_states_at_300_K_per_cm3": 1.7e+20, "distance_to_the_next_conduction_band_of_its_spin_eV": 0.24, "hole_mass_mₑ": 22, "hole_masses_by_direction_mₑ": {"in the ab plane": 15, "along c": "over 50"}, "hole_density_of_states_mass_mₑ": 15, "effective_density_of_valence_states_at_300_K_per_cm3": 1.4e+21, "distance_to_the_next_valence_band_of_its_spin_eV": 0.0}, "ground_state": {"method": "r²SCAN+rVV10", "program": "our DFT code", "energy_above_hull_meV_per_atom": 0, "magnetic_order": "antiferromagnetic", "kind_of_order_is_decided_in_this_method": false}, "repeats": [{"of": "a calculation of effective masses", "report": ["Carrier masses, on the structure that our DFT code relaxed, by BoltzTraP2 on VASP's bands in r²SCAN+rVV10 without spin–orbit coupling, whose gap is 1.62 eV. They are averaged over the carriers in all of a band edge's valleys at 300 K, with one relaxation time.", "Electrons: 2.39 mₑ in the ab plane and 19.1 along c, with a harmonic mean of 3.37. Their density-of-states mass, with all bands and valleys, is 2.27 mₑ. At the edge's own wavevector, the next band of its spin lies 0.35 eV higher. Among the states within 0.1 eV of the edge, that vertical distance falls to about 0.28 eV.", "Holes: 20.3 mₑ in the ab plane and 520 along c, with a harmonic mean of 29.9. Their density-of-states mass, with all bands and valleys, is 18.3 mₑ. Two bands of one spin meet at the edge, to within 5 meV.", "A mass over 50 mₑ is only rough, and the interpolation's noise can make it far too light.", "The magnetic cell is twice as large as the crystal's primitive cell. That folds the bands, so the next band can be the same one, brought from another wavevector.", "Each run chooses its own uniform k-mesh, which here has 240 points, so part of any difference from another run may be the mesh's.", "In reality an actinide's 5f bands are much changed by spin–orbit coupling and by correlation, which are left out, so the figures for any edge that is made of them are only a rough guide."], "run_times": {"this_calculation": ["BoltzTraP2, band interpolation and Boltzmann transport (8 atoms, 14 bands, 151 irreducible k-points): 8 s on 4 vCPUs (Intel Xeon)."]}}], "notes_on_the_results": {"notes": ["Holes: 14.9 mₑ in the ab plane and 510 along c, with a harmonic mean of 22.0. Their density-of-states mass, with all bands and valleys, is 14.6 mₑ. Two bands of one spin meet at the edge, to within 5 meV.", "The gap of these bands, 1.66 eV, is well under HSE06's, 2.92, so their edges may be other states than the real ones, or have other shapes.", "The magnetic cell is twice as large as the crystal's primitive cell. That folds the bands, so the next band can be the same one, brought from another wavevector.", "The remaining notes are on the crystal's structure and ground state.", "The crystal's relaxation began in space group Cm with 4 atoms in the primitive cell, and ended within 0.03 Å of the higher symmetry of space group R3m."], "on_the_method": {"known_error": "We have no test on magnets or on bands as narrow as its electrons' and holes', whose masses depend strongly on the functional, and whose real carriers often hop as small polarons."}}, "run_times": {"this_property": ["Our DFT code, r²SCAN+rVV10 single point with band energies, 4 runs (8 atoms, 162 k-points, spin-polarised): from 58 s (bands at 50 k-points) to 4.6 min (bands at 320 k-points) on 16 vCPUs (Intel Xeon), summing to 11 min.", "BoltzTraP2, band interpolation and Boltzmann transport (8 atoms, 14 bands, 99 irreducible k-points): 7 s on 4 vCPUs (Intel Xeon).", "Together these used 2.8 vCPU-hours."]}}